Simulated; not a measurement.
{"formula": "AsTe", "space_group": "I4/mmm", "property": "Bader charges", "method": {"name": "r²SCAN+rVV10, with Bader's analysis of the density", "program": "our DFT code", "known_error": "In our tests on over 100 crystals, our DFT code's and VASP's mean charges of an element differed by 0.01 e in the median, and by about 0.3 e at most, in perchlorates, where our DFT code's match a calculation with all the electrons."}, "notes": ["A Bader charge is not an oxidation state: in a salt it's usually smaller, and in an alloy it also counts how the atoms share the space.", "Our own script averages the atoms' charges, and gives any maximum of the density on a bond between two like atoms of a non-metal or metalloid to those atoms.", "Electrons between the atoms, as in an electride, count as an atom's unless the density has a maximum there.", "The values leave out spin–orbit coupling."], "caution": "The crystal's structure or ground state is in some doubt; see the notes after the results.", "values": {"mean_charges_e": {"As": -0.01, "Te": 0.01}, "mean_basin_volumes_Å3": {"As": 23.9, "Te": 29.9}}, "structure": {"cell": {"a": 5.911, "c": 6.17}, "sites": [["As", "4e", 0, 0, 0.1997], ["Te", "4d", 0, 0.5, 0.25]], "relaxed_in": "r²SCAN+rVV10", "starting_structure": "a calculated one from the Alexandria database"}, "ground_state": {"method": "r²SCAN+rVV10", "program": "our DFT code", "energy_above_hull_meV_per_atom": 114, "magnetic_order": "none"}, "notes_on_the_results": {"notes": ["The remaining notes are on the crystal's structure and ground state.", "Another structure of this formula, one built by analogy with a form of SbTe, in space group P-3m1, whose strongest bonds, judged by their lengths, form layers, lies 77 meV per atom below the crystal."]}, "run_times": {"this_property": ["Our DFT code, r²SCAN+rVV10 single point with Bader charges (4 atoms, 1,944 k-points): 27 s on 4 vCPUs (Intel Xeon)."]}}